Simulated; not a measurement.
{"formula": "SrAg2Ga", "space_group": "P6_3/mmc", "property": "relaxed structure and formation energy", "method": {"name": "r²SCAN", "program": "dft", "known_error": "On alloys and other crystals with few anions or none in our tests, it missed measured formation enthalpies by 0.05 eV per atom and volumes by 1.5% on average. Its competing phases and elements may have used any of our builds. Put on one zero, their energies agreed within 0.13 meV per atom in nine of ten, but about one magnetic run in fifty ended in another state."}, "notes": ["The hull is built from a list of measured and predicted phases of these elements, in the same method. Most of those were relaxed by a learned potential and then loosely by DFT, which in a few left the potential's cell as it was.", "In our tests the cohesive energies of 22 transition metals missed by 0.4 eV per atom on average, and a compound carries its elements' errors in proportion.", "The states at the Fermi level are averaged over about 0.1 eV.", "The formation energy is relative to fcc Sr (ferromagnetic in r²SCAN, unlike the real metal; the moments lower that metal by about 8 meV per Sr atom), fcc Ag and α-Ga."], "caution": "Some of these results are doubtful; see the notes after them.", "values": {"formation_energy_eV_per_atom": -0.266, "energy_above_hull_meV_per_atom": 86, "cohesive_energy_eV_per_atom": 2.86, "band_gap_eV": 0.0, "states_at_fermi_level_per_eV_per_atom": 0.45, "unenhanced_sommerfeld_coefficient_mJ_per_K2_per_mol_of_atoms": 1.06, "density_g_per_cm3": 6.37, "volume_Å3_per_atom": 24.31, "magnetic_order": "none", "dimensions_of_bonding": 3, "is_polar": false, "nearest_neighbours_Å": {"Ag–Ga": 2.7, "Sr–Ag": 3.24}, "neighbours": {"Sr": "8 Ag (2 at 3.24 and 6 at 3.40 Å) and 6 Ga at 3.77 Å", "Ag": "3 Ga at 2.70 Å, 3 Ag at 2.86 Å and 4 Sr (1 at 3.24 and 3 at 3.40 Å)", "Ga": "6 Ag at 2.70 Å and 6 Sr at 3.77 Å [distorted icosahedron]"}, "lowest_mixture_of_other_formulas": [{"formula": "SrAg5", "space_group": "P6/mmm", "share_of_atoms": 0.5, "formation_energy_eV_per_atom": -0.181, "structure_is_from": "the Materials Project"}, {"formula": "SrGa2", "space_group": "P6/mmm", "share_of_atoms": 0.375, "formation_energy_eV_per_atom": -0.602, "structure_is_from": "the Materials Project"}, {"formula": "SrAg2", "space_group": "Imma", "share_of_atoms": 0.125, "formation_energy_eV_per_atom": -0.287, "structure_is_from": "the Materials Project"}], "energy_above_that_mixture_meV_per_atom": 86}, "structure": {"cell": {"a": 4.57, "c": 10.75}, "sites": [["Sr", "2c", "1/3", "2/3", 0.25], ["Ag", "4f", "1/3", "2/3", 0.5511], ["Ga", "2a", 0, 0, 0]], "relaxed_in": "r²SCAN", "before_relaxation": {"source": "a guess, made by putting other elements into a known structure and scaling its cell", "space_group": "P6_3/mmc", "cell": {"a": 4.907, "c": 9.519}, "sites": [["Sr", "2c", "1/3", "2/3", 0.25], ["Ag", "4f", "1/3", "2/3", 0.5884], ["Ga", "2a", 0, 0, 0]]}}, "notes_on_the_results": {"notes": ["DFT reaches this structure both by itself and after a learned potential has taken the relaxation's first steps. No distortion of lower symmetry was looked for, except any that an order of spins or orbitals brings, so the crystal may be unstable against one.", "The crystal's relaxation moved far from the starting structure.", "Another structure of this formula, one from Alexandria in space group Pnma, lies 37 meV per atom below the crystal. That structure has a formation energy of −0.303 eV per atom and 22.6 Å³ per atom, and is listed with 16 atoms in its primitive cell. On its own mesh of k-points, that structure's gap is zero in r²SCAN.", "No lower state came from starting with parallel spins."]}, "run_times": {"relaxation_and_ground_state": ["The learned potential PET-MAD, first guess at the structure, which DFT may not use (8 atoms): 12 s on 4 vCPUs (AMD EPYC).", "r²SCAN single point, 6 runs (8 atoms): from 7 s (256 k-points, light settings) to 13 s (256 k-points, spin-polarised, light settings) on 4 vCPUs, summing to 64 s.", "r²SCAN relaxation, 3 runs (8 atoms): from 9 s (108 k-points, 2 steps) to 17 s (108 k-points, 8 steps) on 4 vCPUs (AMD EPYC), summing to 42 s.", "r²SCAN relaxation (8 atoms, 605 k-points, 4 steps): 7 s on 16 vCPUs (AMD EPYC).", "r²SCAN single point with band energies (8 atoms, 324 k-points, bands at 120 k-points): 26 s on 4 vCPUs (Intel Xeon).", "Together these used 11 vCPU-minutes."]}}